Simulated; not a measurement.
{"formula": "Na5SiAs3", "space_group": "P2_1/c", "property": "elastic stiffness", "method": {"name": "r²SCAN, from the stresses under strains of about 1% with the atoms relaxed, at 0 K", "program": "dft", "known_error": "In our tests of r²SCAN on semiconductors and insulators without moments, the bulk modulus was typically 6% from the measured one (167 crystals), and the shear modulus 4%, mostly too high (57)."}, "notes": ["The constants are the independent ones, in Voigt's notation, with x along a and y in the plane of a and b.", "The first three moduli are a polycrystal's, as Hill's means of Reuss's and Voigt's bounds, and they give the sound speeds and the Debye temperature. The hydrostatic bulk modulus is a single crystal's, in the limit of zero pressure. The minimum conductivity is Cahill's estimate of what vibrations alone would carry in the same solid fully disordered, at high temperature, and isn't the crystal's.", "An elastically stable crystal can still have unstable vibrations.", "The remaining notes are on the crystal's structure and ground state.", "The gap in r²SCAN is typically 20 to 30% too narrow, by our tests."], "values": {"bulk_modulus_GPa": 29.9, "shear_modulus_GPa": 16.5, "young_modulus_GPa": 41.8, "poisson_ratio": 0.27, "elastically_stable": true, "elastic_constants_GPa": {"C11": 56.7, "C12": 17.3, "C13": 24.1, "C22": 46.0, "C23": 19.4, "C33": 48.1, "C44": 17.4, "C55": 17.1, "C66": 21.7, "C15": -2.4, "C25": 0.9, "C35": 7.8, "C46": 1.0}, "density_g_per_cm3": 2.99, "hydrostatic_bulk_modulus_GPa": 29.5, "bulk_modulus_bounds_GPa": [29.5, 30.3], "shear_modulus_bounds_GPa": [15.8, 17.2], "universal_anisotropy_index": 0.49, "bulk_over_shear_modulus": 1.81, "young_moduli_along_x_y_z_GPa": [40.9, 36.8, 30.2], "linear_compressibilities_along_x_y_z_per_TPa": [8.14, 13.7, 12.0], "longitudinal_sound_speed_km_per_s": 4.16, "transverse_sound_speed_km_per_s": 2.35, "mean_sound_speed_km_per_s": 2.61, "debye_temperature_K": 275, "minimum_lattice_thermal_conductivity_W_per_m_K": 0.62}, "structure": {"cell": {"a": 8.153, "b": 7.475, "c": 15.724, "beta": 121.57}, "sites": [["Na", "4e", 0.0037, 0.1633, 0.081], ["Na", "4e", 0.0717, 0.0054, 0.7571], ["Na", "4e", 0.2639, 0.5161, 0.0875], ["Na", "4e", 0.318, 0.6521, 0.7418], ["Na", "4e", 0.4174, 0.0299, 0.0825], ["Si", "4e", 0.343, 0.1406, 0.4149], ["As", "4e", 0.0778, 0.2392, 0.9197], ["As", "4e", 0.347, 0.6848, 0.934], ["As", "4e", 0.3561, 0.2338, 0.275]], "relaxed_in": "r²SCAN", "starting_structure": "a measured one from the Crystallography Open Database"}, "ground_state": {"method": "r²SCAN", "program": "dft", "energy_above_hull_meV_per_atom": 0, "magnetic_order": "none"}, "run_times": {"this_property": ["r²SCAN relaxation in a fixed cell for the elastic constants, 9 runs (36 atoms, 24 k-points): from 27 s (3 steps) to 1.8 min (5 steps) on 16 vCPUs, summing to 8.4 min."]}}